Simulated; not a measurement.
{"material": "amorphous SiO₂/largely crystalline HfO₂ with an oxide layer of 75% U and 25% B", "family": "dipole layers between amorphous silica and largely crystalline hafnia", "design": {"dopant": "U", "codopant": "B", "share": 25}, "added_cations_1e14_per_cm2": {"B": 1.81, "U": 5.44}, "method": "Learned potentials made this structure. NEP89 quenched the two films, and PET-MAD relaxed them, and then, with every mass set to 25 u, melted the middle of the stack at 5000 K, held it at 3200 K for 4.5 ps, cooled it to 1400 K in 9 ps and then to 100 K, and relaxed it. r²SCAN at 500 eV (PAW, Γ point, dipole correction) then relaxed it for up to 12 steps, towards 0.12 eV/Å. Atoms tagged 0 stayed where the potentials put them, and those tagged 2 moved as one body. The undoped stacks' and crystalline oxides' values were calculated beforehand in the DFT code, with the same PAW files. A threshold shift is the vacuum step of a blank, which is the same stack with a layer of HfO₂, less this stack's.", "check_against_measurements": "This method missed its check: for six elements, differences between mean shifts were 0.32 V off, where 0.25 was allowed and predicting no change gives 0.44. That supports a large change's direction, and not its size. The other quantities are unchecked. No measured shift was compared for B. No measured shift was compared for U.", "limits": "There is no silicon channel, gate metal or fixed charge, and the layer was put at the interface by hand. The potentials have no explicit long-range electrostatics. PET-MAD's energies favour large dipoles more than r²SCAN's do, so it probably exaggerates differences between layers. The slab's free faces can set its gap. The melt's height is fixed by an assumed volume for each oxide, which the added thickness mostly repeats.", "note": "This is one small glass. Its step scatters from glass to glass by 0.6 to 1.2 V, depending on the layer, so only the mean of many is a prediction. A state's shares are as the DFT code divides it among the atoms, and another division would give other shares.", "zero_of_the_shifts": "The blank only adds HfO₂ to HfO₂, which should shift nothing, yet its vacuum step lies 0.26 ± 0.05 V from that of the stack with no layer, for an unknown cause. So the zero of these shifts is unsure by about that much, and those from the blank were mostly more negative than the measured ones.", "threshold_shift_of_all_cells_V": {"mean": -0.336, "standard_error": 0.064, "cells": 117, "mean_from_the_stack_with_no_layer": -0.076}, "r2SCAN": {"vacuum_step_hafnia_less_silica_eV": -1.966, "slab_gap_eV": 1.794, "highest_filled_state_shares": {"O": 0.93, "Si": 0.0, "Hf": 0.03, "U": 0.04, "B": 0.0}, "lowest_empty_state_shares": {"O": 0.09, "Si": 0.0, "Hf": 0.0, "U": 0.91, "B": 0.0}, "threshold_shift_V": 0.043, "largest_force_left_eV_per_angstrom": 0.543, "dopants": {"B": {"effective_coordination_number": 2.89, "oxygen_bond_angstrom": 1.38, "share_of_its_oxygens_on_Si": 0.17, "share_of_its_oxygens_on_Hf": 0.5}, "U": {"effective_coordination_number": 3.1, "oxygen_bond_angstrom": 1.913, "share_of_its_oxygens_on_Si": 0.05, "share_of_its_oxygens_on_Hf": 0.64}}, "Si_O_Si_bridges": 43, "oxygens_on_one_Si": 10, "O_O_bonds": 0}, "structure_from_the_learned_potentials": {"cell_angstrom": [10.5, 10.5, 30.0], "elements": "O O O O O Si O Si O O O O Si O Si O Si O Si O O O O Si O Si Si Si O Si O O O Si O Si Si O Si Si O O Si O O Si O Si O O O O O O O Si Si O O O O Si O O O O O O Si O O Si O O O O Hf O Hf Hf Hf Hf O O O O O O O Hf O O O O O O Hf O Hf Hf O O O O O O Hf O O O O Hf O Hf O O O Hf O Hf O O O O Hf O O O O O Hf Hf Hf O O Hf Hf O O Hf O Hf Hf Hf O O O O O O O U O U O U O B O U O B O O O U O O O O O U O", "tags": "11101000101010011001111111101001000111111101001000110011101000000100001011211122222121222121112122121111212211212121222222112212221211111211211211111111111111111111111111111", "positions_angstrom": [[4.671, 1.209, 10.493], [2.396, 7.601, 9.777], [2.373, 5.317, 11.005], [7.817, 4.798, 7.98], [10.441, 3.928, 12.015], [1.522, 1.25, 6.229], [5.402, 3.393, 7.723], [4.64, 0.647, 6.36], [2.523, 10.008, 17.401], [2.52, 8.545, 5.409], [4.242, 4.217, 9.78], [1.077, 5.396, 6.71], [5.79, 1.082, 9.32], [9.558, 6.74, 7.941], [8.636, 4.002, 6.824], [9.333, 1.028, 9.096], [2.256, 6.892, 11.225], [3.071, 0.876, 6.115], [10.462, 2.067, 8.582], [4.345, 0.349, 15.26], [10.482, 9.226, 12.816], [7.761, 6.718, 9.978], [5.018, 8.412, 13.989], [9.017, 4.035, 11.261], [8.534, 10.262, 16.886], [10.274, 7.651, 12.984], [3.387, 1.638, 15.453], [1.106, 8.886, 6.126], [8.468, 2.499, 11.112], [4.436, 5.568, 5.728], [0.708, 10.421, 5.666], [0.678, 2.703, 9.858], [4.964, 9.688, 5.726], [10.241, 6.297, 6.522], [1.336, 2.779, 5.623], [4.917, 8.013, 12.427], [3.47, 4.176, 11.206], [6.879, 2.295, 9.133], [3.84, 10.374, 10.945], [8.033, 1.456, 9.942], [7.719, 6.159, 19.202], [9.428, 4.823, 9.9], [2.011, 4.146, 6.256], [8.776, 7.262, 12.472], [1.316, 8.785, 7.753], [4.153, 4.334, 8.208], [2.862, 0.015, 12.19], [5.995, 3.208, 6.198], [0.04, 7.7, 5.744], [4.352, 5.691, 7.348], [7.815, 4.909, 11.971], [4.61, 4.334, 12.313], [7.597, 3.036, 6.093], [9.241, 5.176, 5.854], [3.005, 10.054, 9.565], [0.926, 2.747, 11.458], [7.623, 6.538, 11.615], [9.753, 3.099, 7.564], [6.156, 7.011, 12.067], [5.626, 4.54, 5.334], [3.855, 8.33, 7.648], [4.02, 8.399, 6.018], [4.667, 7.1, 5.282], [5.421, 1.825, 5.594], [1.115, 1.322, 7.774], [7.019, 0.16, 10.043], [2.792, 3.655, 7.609], [5.012, 0.698, 7.944], [2.661, 8.774, 8.67], [3.067, 4.83, 5.214], [2.533, 2.918, 11.63], [8.626, 5.834, 8.909], [2.679, 3.238, 21.174], [7.388, 3.535, 18.654], [2.269, 2.169, 24.785], [4.118, 0.633, 18.897], [9.575, 6.917, 19.454], [0.637, 5.509, 19.147], [7.519, 8.567, 24.358], [2.267, 5.98, 23.263], [0.518, 8.568, 24.361], [0.519, 3.316, 24.36], [7.519, 7.094, 22.97], [5.693, 0.508, 21.14], [0.518, 9.818, 22.776], [0.919, 2.644, 19.276], [0.519, 1.845, 22.97], [5.77, 7.422, 24.784], [0.519, 4.568, 22.778], [7.464, 4.508, 20.586], [9.266, 9.861, 24.731], [6.308, 4.535, 15.349], [9.352, 5.734, 21.155], [0.087, 10.202, 15.184], [9.268, 2.169, 24.784], [6.129, 8.713, 19.94], [4.019, 8.566, 24.361], [7.518, 1.844, 22.97], [1.278, 0.072, 13.348], [5.768, 5.98, 23.262], [6.067, 5.84, 17.431], [0.055, 4.389, 14.49], [7.406, 0.805, 19.179], [0.138, 10.396, 18.845], [2.268, 7.42, 24.786], [0.247, 1.796, 16.989], [5.768, 0.731, 23.26], [9.268, 7.42, 24.786], [3.101, 1.766, 17.065], [1.757, 4.599, 16.451], [4.016, 4.566, 22.779], [7.544, 10.016, 20.595], [7.518, 9.817, 22.774], [4.11, 9.845, 20.566], [4.016, 9.816, 22.777], [2.141, 7.239, 17.224], [2.266, 9.862, 24.734], [2.268, 0.731, 23.261], [0.519, 7.094, 22.971], [9.268, 0.732, 23.259], [5.768, 2.171, 24.785], [5.768, 4.612, 24.736], [4.786, 3.473, 17.835], [4.089, 3.065, 15.013], [7.518, 3.316, 24.361], [4.019, 1.844, 22.971], [5.98, 3.183, 20.722], [4.018, 7.093, 22.974], [7.516, 4.567, 22.777], [2.265, 4.611, 24.737], [7.626, 4.437, 16.922], [9.269, 5.981, 23.261], [2.301, 6.759, 19.197], [9.146, 3.231, 20.812], [3.739, 8.022, 19.89], [5.669, 6.86, 19.288], [5.931, 2.05, 19.143], [9.268, 4.61, 24.734], [2.255, 0.065, 21.054], [0.522, 6.343, 16.278], [5.769, 9.862, 24.733], [0.372, 9.741, 20.734], [5.623, 3.571, 13.806], [4.019, 3.316, 24.362], [8.497, 2.797, 15.841], [2.351, 8.958, 14.623], [9.332, 0.48, 21.231], [5.894, 5.901, 21.044], [10.042, 7.702, 17.521], [3.927, 6.222, 15.508], [9.497, 5.083, 16.825], [3.786, 8.685, 15.742], [7.849, 10.155, 14.278], [0.023, 9.978, 17.015], [6.482, 1.879, 13.806], [4.224, 4.868, 16.738], [1.943, 1.591, 14.71], [3.218, 0.621, 17.818], [6.268, 1.6, 16.866], [7.15, 0.737, 15.491], [0.449, 1.448, 12.258], [3.217, 4.378, 21.549], [4.928, 9.224, 11.334], [9.016, 8.616, 20.316], [0.08, 7.139, 14.522], [0.165, 3.161, 15.764], [0.821, 7.031, 11.916], [2.593, 5.568, 21.178], [3.966, 5.74, 18.747], [3.466, 7.301, 12.219], [5.08, 8.484, 17.001], [0.504, 3.753, 20.631], [0.936, 7.917, 20.143]]}, "structure_after_r2SCAN": {"cell_angstrom": [10.5, 10.5, 30.0], "elements": "O O O O O Si O Si O O O O Si O Si O Si O Si O O O O Si O Si Si Si O Si O O O Si O Si Si O Si Si O O Si O O Si O Si O O O O O O O Si Si O O O O Si O O O O O O Si O O Si O O O O Hf O Hf Hf Hf Hf O O O O O O O Hf O O O O O O Hf O Hf Hf O O O O O O Hf O O O O Hf O Hf O O O Hf O Hf O O O O Hf O O O O O Hf Hf Hf O O Hf Hf O O Hf O Hf Hf Hf O O O O O O O U O U O U O B O U O B O O O U O O O O O U O", "tags": "11101000101010011001111111101001000111111101001000110011101000000100001011211122222121222121112122121111212211212121222222112212221211111211211211111111111111111111111111111", "positions_angstrom": [[4.7, 1.27, 10.44], [2.404, 7.646, 9.806], [2.348, 5.384, 11.008], [7.817, 4.798, 7.98], [10.412, 3.964, 12.046], [1.522, 1.25, 6.229], [5.402, 3.393, 7.723], [4.64, 0.647, 6.36], [2.795, 10.464, 17.289], [2.52, 8.545, 5.409], [4.237, 4.253, 9.777], [1.077, 5.396, 6.71], [5.827, 1.113, 9.281], [9.558, 6.74, 7.941], [8.636, 4.002, 6.824], [9.376, 1.037, 9.181], [2.261, 6.956, 11.251], [3.071, 0.876, 6.115], [10.462, 2.067, 8.582], [4.729, 0.718, 15.273], [10.576, 9.403, 12.739], [7.752, 6.731, 9.984], [4.967, 8.658, 13.923], [8.987, 4.071, 11.296], [8.772, 10.717, 16.808], [10.297, 7.85, 12.941], [3.693, 2.002, 15.262], [1.106, 8.886, 6.126], [8.407, 2.557, 11.139], [4.436, 5.568, 5.728], [0.708, 10.421, 5.666], [0.68, 2.822, 9.803], [4.964, 9.688, 5.726], [10.241, 6.297, 6.522], [1.336, 2.779, 5.623], [4.914, 8.114, 12.389], [3.468, 4.263, 11.195], [6.938, 2.304, 9.075], [3.874, 10.426, 10.859], [8.045, 1.483, 9.962], [7.791, 6.823, 19.099], [9.396, 4.853, 9.945], [2.011, 4.146, 6.256], [8.804, 7.393, 12.436], [1.316, 8.785, 7.753], [4.153, 4.334, 8.208], [2.954, 0.081, 12.138], [5.995, 3.208, 6.198], [0.04, 7.7, 5.744], [4.352, 5.691, 7.348], [7.789, 4.983, 12.042], [4.622, 4.502, 12.263], [7.597, 3.036, 6.093], [9.241, 5.176, 5.854], [3.002, 10.095, 9.515], [0.936, 2.851, 11.393], [7.64, 6.641, 11.619], [9.753, 3.099, 7.564], [6.182, 7.103, 12.126], [5.626, 4.54, 5.334], [3.855, 8.33, 7.648], [4.02, 8.399, 6.018], [4.667, 7.1, 5.282], [5.421, 1.825, 5.594], [1.115, 1.322, 7.774], [7.028, 0.195, 10.055], [2.792, 3.655, 7.609], [5.012, 0.698, 7.944], [2.661, 8.774, 8.67], [3.067, 4.83, 5.214], [2.534, 3.007, 11.616], [8.626, 5.834, 8.909], [2.814, 3.838, 20.97], [7.568, 4.063, 18.602], [2.392, 2.771, 24.607], [4.328, 1.172, 18.731], [9.66, 7.518, 19.294], [0.742, 6.076, 18.939], [7.642, 9.169, 24.18], [2.39, 6.582, 23.085], [0.641, 9.17, 24.183], [0.642, 3.918, 24.182], [7.642, 7.696, 22.792], [5.829, 1.13, 20.958], [0.641, 10.42, 22.598], [0.884, 3.172, 19.186], [0.642, 2.447, 22.792], [5.893, 8.024, 24.606], [0.642, 5.17, 22.6], [7.577, 5.118, 20.426], [9.389, 10.463, 24.553], [6.555, 4.995, 15.108], [9.489, 6.305, 20.97], [0.071, 10.812, 14.974], [9.39, 2.771, 24.606], [6.207, 9.278, 19.85], [4.142, 9.168, 24.183], [7.64, 2.446, 22.792], [1.381, 0.268, 13.267], [5.891, 6.582, 23.084], [6.22, 6.056, 17.318], [0.436, 4.83, 14.409], [7.477, 1.283, 18.927], [0.359, 10.811, 18.598], [2.391, 8.022, 24.608], [0.551, 2.159, 16.849], [5.89, 1.333, 23.082], [9.391, 8.022, 24.608], [3.31, 2.22, 16.846], [1.917, 4.989, 16.47], [4.139, 5.168, 22.601], [7.665, 10.585, 20.416], [7.641, 10.419, 22.596], [4.259, 10.405, 20.405], [4.139, 10.418, 22.599], [2.192, 7.795, 17.063], [2.389, 10.464, 24.556], [2.391, 1.333, 23.083], [0.642, 7.697, 22.793], [9.391, 1.334, 23.081], [5.891, 2.773, 24.607], [5.891, 5.214, 24.558], [4.782, 3.897, 17.942], [4.423, 3.405, 14.847], [7.641, 3.918, 24.183], [4.142, 2.446, 22.793], [6.139, 3.766, 20.661], [4.141, 7.695, 22.796], [7.639, 5.169, 22.599], [2.388, 5.213, 24.559], [7.803, 4.542, 16.662], [9.392, 6.583, 23.083], [2.415, 7.349, 19.05], [9.292, 3.83, 20.714], [3.833, 8.598, 19.736], [5.781, 7.434, 19.078], [6.071, 2.622, 19.103], [9.391, 5.212, 24.556], [2.386, 0.645, 20.865], [0.594, 6.696, 16.234], [5.892, 10.464, 24.555], [0.504, 10.337, 20.549], [5.957, 3.988, 13.573], [4.141, 3.918, 24.184], [8.887, 3.123, 15.558], [2.403, 9.346, 14.714], [9.461, 1.07, 21.036], [5.96, 6.481, 20.864], [10.101, 8.162, 17.345], [4.063, 6.594, 15.494], [9.599, 5.381, 16.699], [3.912, 9.019, 15.751], [7.644, 10.336, 14.425], [0.214, 10.377, 16.785], [6.802, 2.274, 13.702], [4.403, 5.215, 16.684], [2.266, 1.841, 14.499], [3.449, 1.117, 17.651], [6.632, 2.566, 16.647], [7.266, 1.216, 15.453], [0.467, 1.52, 12.133], [3.357, 4.975, 21.363], [4.943, 9.244, 11.224], [9.14, 9.217, 20.148], [0.07, 7.479, 14.514], [0.518, 3.512, 15.607], [0.836, 7.117, 11.95], [2.707, 6.159, 20.99], [4.066, 6.325, 18.548], [3.485, 7.359, 12.238], [5.211, 8.728, 17.048], [0.626, 4.385, 20.479], [1.026, 8.474, 20.011]]}, "run_times": ["melt and quench of 2 cells with the learned potential PET-MAD, 64 runs (173 atoms): 2,401 to 6,276 s each on 4 vCPUs (AMD EPYC, Intel Xeon).", "r²SCAN relaxation, 126 runs (173 atoms): 574 to 7,458 s each on 16 vCPUs (AMD EPYC, Intel Xeon).", "HSE06 single point, 4 runs (173 atoms): 693 to 2,666 s each on 16 vCPUs (AMD EPYC, Intel Xeon)."]}